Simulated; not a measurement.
{"formula": "Y4Al3Sn", "space_group": "Pmm2", "property": "magnetic moments under pressure", "method": {"name": "r²SCAN, from cells of slightly less and more volume with the shape and atoms relaxed, at 0 K", "program": "dft", "known_error": "In our tests of r²SCAN on three strongly magnetic metals, the net moment's fall with pressure was within 12% of the measured one in two of them, but three times too small in YFe₂, and in 29 crystals whose d ln m/d ln V was 1 or more, another meta-GGA found no magnetic order in half, and typically differed by a factor of two in the rest."}, "notes": ["The values leave out spin–orbit coupling."], "caution": "The crystal's structure or ground state is in some doubt; see the notes after the results.", "values": {"log_moment_slope_with_log_volume": -0.26, "hydrostatic_bulk_modulus_GPa": 66.6}, "structure": {"cell": {"a": 4.188, "b": 4.442, "c": 11.177}, "sites": [["Y", "1a", 0, 0, 0], ["Y", "1b", 0, 0.5, 0.496], ["Y", "1c", 0.5, 0, 0.7128], ["Y", "1d", 0.5, 0.5, 0.2229], ["Al", "1a", 0, 0, 0.2839], ["Al", "1b", 0, 0.5, 0.7769], ["Al", "1c", 0.5, 0, 0.4286], ["Sn", "1d", 0.5, 0.5, 0.9356]], "relaxed_in": "r²SCAN", "starting_structure": "a calculated one from the Alexandria database"}, "ground_state": {"method": "r²SCAN", "program": "dft", "energy_above_hull_meV_per_atom": 43, "magnetic_order": "ferromagnetic", "kind_of_order_is_decided_in_this_method": false}, "notes_on_the_results": {"notes": ["With 2% less and more volume (steps of 0.02 in ln V), and the shape and atoms relaxed, in the same magnetic order, the pressure changes by +1.39 and −1.28 GPa, which is a bulk modulus of 66.6 GPa. Each 1% of volume changes a by 0.31%, b by 0.41% and c by 0.28%.", "The integral of the spin density's size, which is 0.17 μB per atom, changes by +0.57% when squeezed and by −0.49% when stretched, so d ln m/d ln V is −0.26. The net moment changes by +0.012 and −0.011 μB per formula unit.", "The remaining notes are on the crystal's structure and ground state.", "The magnetic order is undecided, since the lowest states are too close to rank with confidence. DFT often gives a metal weak moments that the real one lacks, so this one's may not be real."]}, "run_times": {"this_property": ["r²SCAN relaxation in a fixed cell, 8 runs (8 atoms, 432 k-points, spin-polarised): from 21 s (2 steps) to 1.9 min (4 steps) on 16 vCPUs, summing to 8.0 min."]}}